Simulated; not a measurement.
{"material": "amorphous SiO₂/largely crystalline HfO₂ with an oxide layer of 75% In and 25% Ca", "family": "dipole layers between amorphous silica and largely crystalline hafnia", "design": {"dopant": "Ca", "codopant": "In", "share": 75}, "added_cations_1e14_per_cm2": {"Ca": 1.81, "In": 5.44}, "method": "Learned potentials made this structure. NEP89 quenched the two films, and PET-MAD relaxed them, and then, with every mass set to 25 u, melted the middle of the stack at 5000 K, held it at 3200 K for 4.5 ps, cooled it to 1400 K in 9 ps and then to 100 K, and relaxed it. r²SCAN at 500 eV (PAW, Γ point, dipole correction) then relaxed it for up to 12 steps, towards 0.12 eV/Å. Atoms tagged 0 stayed where the potentials put them, and those tagged 2 moved as one body. The undoped stacks' and crystalline oxides' values were calculated beforehand in the DFT code, with the same PAW files. A threshold shift is the vacuum step of a blank, which is the same stack with a layer of HfO₂, less this stack's.", "check_against_measurements": "This method missed its check: for six elements, differences between mean shifts were 0.32 V off, where 0.25 was allowed and predicting no change gives 0.44. That supports a large change's direction, and not its size. The other quantities are unchecked. No measured shift was compared for Ca. No measured shift was compared for In.", "limits": "There is no silicon channel, gate metal or fixed charge, and the layer was put at the interface by hand. The potentials have no explicit long-range electrostatics. PET-MAD's energies favour large dipoles more than r²SCAN's do, so it probably exaggerates differences between layers. The slab's free faces can set its gap. The melt's height is fixed by an assumed volume for each oxide, which the added thickness mostly repeats.", "note": "This is one small glass. Its step scatters from glass to glass by 0.6 to 1.2 V, depending on the layer, so only the mean of many is a prediction. A state's shares are as the DFT code divides it among the atoms, and another division would give other shares.", "zero_of_the_shifts": "The blank only adds HfO₂ to HfO₂, which should shift nothing, yet its vacuum step lies 0.26 ± 0.05 V from that of the stack with no layer, for an unknown cause. So the zero of these shifts is unsure by about that much, and those from the blank were mostly more negative than the measured ones.", "threshold_shift_of_all_cells_V": {"mean": -0.485, "standard_error": 0.079, "cells": 127, "mean_from_the_stack_with_no_layer": -0.219}, "r2SCAN": {"vacuum_step_hafnia_less_silica_eV": 0.302, "slab_gap_eV": 2.18, "highest_filled_state_shares": {"Si": 0.0, "O": 0.95, "Hf": 0.05, "In": 0.0, "Ca": 0.0}, "lowest_empty_state_shares": {"Si": 0.04, "O": 0.53, "Hf": 0.06, "In": 0.36, "Ca": 0.01}, "threshold_shift_V": -2.081, "largest_force_left_eV_per_angstrom": 0.207, "dopants": {"Ca": {"effective_coordination_number": 4.94, "oxygen_bond_angstrom": 2.331, "share_of_its_oxygens_on_Si": 0.6, "share_of_its_oxygens_on_Hf": 0.5}, "In": {"effective_coordination_number": 4.51, "oxygen_bond_angstrom": 2.124, "share_of_its_oxygens_on_Si": 0.54, "share_of_its_oxygens_on_Hf": 0.58}}, "Si_O_Si_bridges": 39, "oxygens_on_one_Si": 17, "O_O_bonds": 0}, "structure_from_the_learned_potentials": {"cell_angstrom": [10.5, 10.5, 29.0], "elements": "Si O O Si O O O O O O O O O O Si O O O O Si O Si O Si O O O Si O O Si O Si Si O O O O O Si O O Si Si Si Si Si O O O O O O Si Si O O O Si Si Si Si O O O O O O Si Si O O O O O Hf O O Hf Hf O O O Hf Hf O Hf O Hf O O Hf O O O O O O O O O O Hf Hf O Hf O Hf Hf Hf O O Hf O O O O O O O O Hf O O O O O O Hf O O Hf O Hf Hf O Hf O Hf Hf Hf O O O O In O In O In O Ca O In Ca O O In O O O O In", "tags": "0110000011001011011111110101001001100110111010111110011011000011000001101222211212122212221112222212212111211111211122111211212112221111222121221111111111111111111", "positions_angstrom": [[5.218, 5.362, 8.004], [6.655, 4.936, 11.824], [9.198, 10.069, 12.299], [4.324, 3.213, 6.115], [1.137, 1.319, 5.931], [6.629, 0.207, 6.133], [0.399, 10.289, 8.085], [4.559, 6.758, 7.445], [1.531, 5.42, 8.864], [3.745, 1.752, 12.634], [2.836, 3.386, 5.473], [2.194, 7.564, 6.661], [0.983, 8.013, 9.724], [7.838, 1.337, 8.25], [1.45, 3.781, 9.093], [9.751, 5.886, 10.021], [4.456, 1.588, 6.244], [9.193, 9.187, 9.915], [6.142, 9.373, 13.096], [0.03, 0.253, 13.06], [5.289, 5.437, 9.61], [4.328, 9.908, 9.492], [3.373, 0.272, 10.467], [2.615, 1.193, 16.302], [0.028, 6.51, 5.512], [10.1, 7.629, 12.057], [10.154, 7.907, 7.666], [0.822, 6.434, 9.97], [5.563, 3.87, 5.239], [4.366, 4.037, 7.538], [8.808, 0.287, 16.537], [4.326, 9.26, 6.292], [7.028, 4.199, 5.941], [9.328, 4.654, 9.042], [1.61, 5.951, 11.347], [3.38, 8.829, 8.657], [7.637, 2.713, 6.149], [5.509, 9.309, 10.436], [4.004, 2.093, 16.547], [1.472, 2.885, 6.209], [2.266, 3.493, 10.455], [7.572, 8.02, 11.517], [6.02, 8.479, 11.725], [0.607, 7.782, 6.343], [2.443, 4.517, 11.709], [0.201, 0.11, 6.464], [9.044, 8.667, 11.473], [5.139, 7.119, 11.723], [9.779, 1.627, 13.552], [2.117, 1.861, 14.892], [4.009, 4.812, 11.894], [1.792, 2.91, 7.801], [9.182, 0.542, 6.152], [5.316, 5.58, 11.242], [7.831, 2.244, 9.558], [9.522, 5.233, 7.562], [7.933, 3.827, 9.28], [1.284, 0.631, 12.075], [10.381, 8.952, 8.898], [7.81, 1.194, 6.649], [5.103, 0.162, 6.685], [3.623, 8.076, 7.231], [10.368, 3.436, 9.362], [7.581, 1.687, 10.952], [5.194, 0.178, 8.293], [0.514, 9.245, 5.628], [6.644, 5.122, 7.236], [0.252, 3.848, 5.736], [9.777, 5.136, 5.975], [2.95, 0.456, 12.076], [1.658, 4.201, 13.081], [8.309, 4.967, 5.253], [0.704, 4.34, 15.991], [5.454, 8.485, 21.936], [5.456, 5.766, 21.752], [1.958, 7.021, 23.334], [1.957, 5.767, 21.752], [3.798, 7.233, 16.174], [7.039, 8.811, 18.529], [5.452, 1.765, 23.325], [7.306, 9.749, 20.192], [3.702, 0.472, 23.69], [5.129, 9.326, 18.34], [7.203, 9.603, 22.222], [0.205, 4.358, 22.24], [1.952, 3.24, 21.943], [3.514, 8.507, 17.82], [7.201, 2.913, 23.76], [8.951, 1.765, 23.328], [8.954, 3.244, 21.947], [0.447, 9.751, 14.216], [7.3, 4.643, 13.684], [2.391, 4.544, 17.985], [7.203, 8.167, 23.756], [1.948, 0.517, 21.739], [8.958, 5.772, 21.758], [8.951, 0.518, 21.739], [1.956, 8.487, 21.936], [10.455, 2.028, 19.397], [0.202, 2.912, 23.761], [5.452, 0.514, 21.738], [3.759, 7.059, 19.314], [3.704, 4.355, 22.232], [1.955, 5.915, 19.591], [0.317, 4.657, 19.959], [2.244, 5.71, 16.181], [3.706, 8.169, 23.755], [0.195, 8.624, 18.484], [5.502, 6.023, 16.022], [7.569, 3.404, 17.271], [6.518, 7.717, 16.595], [0.307, 7.111, 19.896], [5.455, 7.019, 23.335], [6.174, 2.595, 18.375], [0.058, 9.893, 20.049], [1.603, 1.588, 17.499], [7.201, 0.471, 23.695], [3.708, 5.724, 23.707], [3.835, 4.5, 20.088], [8.852, 1.983, 16.539], [8.076, 10.273, 15.137], [3.705, 9.604, 22.218], [7.218, 4.658, 20.13], [8.96, 4.557, 18.082], [7.205, 5.724, 23.712], [3.901, 4.769, 15.295], [8.955, 8.49, 21.944], [8.928, 7.674, 18.273], [8.92, 6.016, 19.608], [5.455, 3.24, 21.94], [0.212, 5.725, 23.715], [1.951, 1.765, 23.327], [6.534, 6.469, 14.225], [5.498, 5.816, 19.715], [4.204, 3.093, 18.44], [3.354, 1.781, 19.536], [0.206, 9.606, 22.22], [0.2, 0.471, 23.695], [8.957, 7.022, 23.34], [1.55, 0.869, 19.567], [7.204, 4.358, 22.237], [2.132, 9.584, 18.731], [3.702, 2.913, 23.756], [0.209, 8.168, 23.754], [2.941, 10.06, 16.165], [0.396, 3.069, 14.406], [7.001, 7.083, 19.64], [4.159, 2.826, 14.352], [7.773, 0.029, 17.75], [2.258, 8.905, 14.49], [10.135, 9.979, 16.998], [7.41, 1.019, 13.119], [3.286, 9.583, 12.881], [0.263, 6.099, 13.196], [8.373, 1.146, 19.741], [1.534, 6.892, 14.615], [6.997, 4.533, 15.788], [0.406, 3.485, 18.015], [1.602, 7.099, 17.658], [6.259, 2.921, 13.87], [5.361, 5.076, 17.815], [9.329, 4.661, 13.647], [7.0, 8.533, 14.787]]}, "structure_after_r2SCAN": {"cell_angstrom": [10.5, 10.5, 29.0], "elements": "Si O O Si O O O O O O O O O O Si O O O O Si O Si O Si O O O Si O O Si O Si Si O O O O O Si O O Si Si Si Si Si O O O O O O Si Si O O O Si Si Si Si O O O O O O Si Si O O O O O Hf O O Hf Hf O O O Hf Hf O Hf O Hf O O Hf O O O O O O O O O O Hf Hf O Hf O Hf Hf Hf O O Hf O O O O O O O O Hf O O O O O O Hf O O Hf O Hf Hf O Hf O Hf Hf Hf O O O O In O In O In O Ca O In Ca O O In O O O O In", "tags": "0110000011001011011111110101001001100110111010111110011011000011000001101222211212122212221112222212212111211111211122111211212112221111222121221111111111111111111", "positions_angstrom": [[5.218, 5.362, 8.004], [6.637, 4.986, 11.775], [9.079, 10.089, 12.215], [4.324, 3.213, 6.115], [1.137, 1.319, 5.931], [6.629, 0.207, 6.133], [0.399, 10.289, 8.085], [4.559, 6.758, 7.445], [1.52, 5.434, 8.831], [3.607, 1.794, 12.514], [2.836, 3.386, 5.473], [2.194, 7.564, 6.661], [0.979, 8.027, 9.73], [7.838, 1.337, 8.25], [1.443, 3.797, 9.082], [9.744, 5.896, 10.003], [4.456, 1.588, 6.244], [9.161, 9.162, 9.87], [6.041, 9.36, 13.11], [-0.088, 0.278, 12.957], [5.264, 5.441, 9.596], [4.269, 9.958, 9.475], [3.247, 0.36, 10.332], [2.538, 1.154, 16.155], [0.028, 6.51, 5.512], [9.972, 7.627, 12.038], [10.154, 7.907, 7.666], [0.816, 6.441, 9.947], [5.563, 3.87, 5.239], [4.366, 4.037, 7.538], [8.669, 0.397, 16.509], [4.326, 9.26, 6.292], [7.028, 4.199, 5.941], [9.319, 4.655, 9.042], [1.592, 5.964, 11.318], [3.38, 8.829, 8.657], [7.637, 2.713, 6.149], [5.396, 9.402, 10.485], [3.946, 2.023, 16.369], [1.472, 2.885, 6.209], [2.262, 3.512, 10.43], [7.453, 8.068, 11.427], [5.914, 8.509, 11.722], [0.607, 7.782, 6.343], [2.426, 4.528, 11.692], [0.201, 0.11, 6.464], [8.94, 8.669, 11.429], [5.043, 7.145, 11.667], [9.664, 1.648, 13.45], [2.012, 1.809, 14.754], [3.988, 4.827, 11.873], [1.792, 2.91, 7.801], [9.182, 0.542, 6.152], [5.282, 5.604, 11.225], [7.766, 2.255, 9.55], [9.522, 5.233, 7.562], [7.924, 3.83, 9.265], [1.145, 0.665, 11.941], [10.381, 8.952, 8.898], [7.81, 1.194, 6.649], [5.103, 0.162, 6.685], [3.623, 8.076, 7.231], [10.366, 3.447, 9.352], [7.435, 1.712, 10.928], [5.194, 0.178, 8.293], [0.514, 9.245, 5.628], [6.644, 5.122, 7.236], [0.252, 3.848, 5.736], [9.777, 5.136, 5.975], [2.812, 0.508, 11.943], [1.624, 4.206, 13.042], [8.309, 4.967, 5.253], [0.641, 4.336, 15.861], [5.41, 8.382, 21.766], [5.411, 5.663, 21.582], [1.913, 6.918, 23.163], [1.912, 5.664, 21.582], [3.785, 7.166, 16.062], [6.959, 8.758, 18.413], [5.408, 1.662, 23.155], [7.255, 9.69, 20.048], [3.658, 0.369, 23.52], [5.04, 9.256, 18.231], [7.159, 9.5, 22.052], [0.16, 4.255, 22.069], [1.907, 3.138, 21.773], [3.441, 8.456, 17.67], [7.156, 2.81, 23.589], [8.906, 1.662, 23.158], [8.909, 3.141, 21.776], [0.348, 9.765, 14.096], [7.28, 4.603, 13.626], [2.352, 4.51, 17.821], [7.158, 8.064, 23.586], [1.903, 0.414, 21.568], [8.913, 5.669, 21.588], [8.906, 0.416, 21.569], [1.911, 8.384, 21.765], [10.336, 1.947, 19.243], [0.157, 2.809, 23.591], [5.408, 0.412, 21.568], [3.72, 6.964, 19.136], [3.659, 4.252, 22.062], [1.886, 5.841, 19.438], [0.31, 4.563, 19.807], [2.198, 5.678, 16.057], [3.661, 8.066, 23.584], [0.129, 8.609, 18.296], [5.477, 5.974, 15.87], [7.345, 3.632, 17.444], [6.479, 7.658, 16.506], [0.25, 7.053, 19.696], [5.41, 6.916, 23.164], [6.021, 2.472, 18.356], [0.028, 9.792, 19.902], [1.571, 1.59, 17.378], [7.156, 0.368, 23.524], [3.663, 5.621, 23.537], [3.809, 4.404, 19.911], [8.669, 2.084, 16.659], [7.99, 10.371, 15.069], [3.66, 9.501, 22.048], [7.179, 4.504, 19.837], [8.979, 4.712, 17.912], [7.16, 5.621, 23.542], [3.874, 4.743, 15.161], [8.91, 8.387, 21.774], [8.851, 7.694, 18.128], [8.885, 6.043, 19.467], [5.41, 3.137, 21.77], [0.168, 5.622, 23.545], [1.906, 1.662, 23.156], [6.551, 6.454, 14.145], [5.431, 5.76, 19.566], [4.085, 2.954, 18.34], [3.267, 1.665, 19.439], [0.161, 9.503, 22.05], [0.155, 0.368, 23.525], [8.912, 6.919, 23.17], [1.435, 0.804, 19.435], [7.159, 4.255, 22.067], [2.058, 9.566, 18.524], [3.657, 2.81, 23.586], [0.164, 8.065, 23.584], [2.866, 10.023, 16.002], [0.325, 3.053, 14.306], [6.954, 7.009, 19.54], [4.099, 2.811, 14.244], [7.592, -0.014, 17.626], [2.162, 8.922, 14.324], [10.016, 10.079, 16.93], [7.3, 1.016, 13.089], [3.159, 9.609, 12.693], [0.192, 6.093, 13.152], [8.168, 1.153, 19.618], [1.494, 6.911, 14.501], [6.964, 4.461, 15.685], [0.267, 3.423, 17.861], [1.547, 7.074, 17.486], [6.177, 2.918, 13.716], [5.488, 4.976, 17.662], [9.295, 4.618, 13.52], [6.991, 8.565, 14.77]]}, "run_times": ["melt and quench of 2 cells with the learned potential PET-MAD, 64 runs (163 atoms): 2,152 to 5,158 s each on 4 vCPUs (AMD EPYC, Intel Xeon).", "r²SCAN relaxation, 127 runs (163 atoms): 127 to 1,056 s each on 16 vCPUs (AMD EPYC, Intel Xeon).", "HSE06 single point, 4 runs (163 atoms): 449 to 488 s each on 16 vCPUs (AMD EPYC)."]}